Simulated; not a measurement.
{"formula": "Rb2Co2PaO6", "space_group": "Cm", "property": "refractive index and optical absorption", "method": {"name": "r²SCAN+U by independent particles, moved to HSE06's gap, without excitons, local fields, phonons or spin–orbit coupling", "program": "dft", "known_error": "We have no test on magnets, and in our tests on 54 other crystals with direct gaps over 1.2 eV, it missed the refractive index measured below the gap by 3% on average."}, "notes": ["In a magnet one shift for all transitions is crude, and those within an ion's own shell, which colour many such crystals, are missing. If p, d or f levels of Pa form a band edge, spin–orbit coupling mixes them, which can brighten a weak or forbidden transition, though not one that parity forbids. r²SCAN+U misplaces the f levels of Pa, so the transitions from or to them are unreliable.", "The onsets share the error of HSE06's gap. In our tests on 44 magnetic insulators of 3d metals, HSE06 missed the measured gap, mostly an edge of absorption, by 0.7 eV on average, and was usually too wide.", "Coordinates of k are in the reciprocal axes of the conventional cell.", "The remaining notes are on the crystal's structure and ground state.", "Few compounds of Pa have been made, so a missing competing phase is likelier than usual.", "In our tests on oxides, the gap in r²SCAN with a U missed measured ones by 0.5 eV on average, and was about as often too wide as too narrow.", "r²SCAN+U can choose the wrong magnetic order, or give one to a crystal that really has none.", "With a U, an order of the d orbitals can distort a crystal far more than it really does."], "values": {"refractive_index_at_long_wavelengths": 1.95, "electronic_permittivity": 3.81, "refractive_index_at_589_nm": 2.04, "refractive_index_at_589_nm_by_polarisation": {"perpendicular to the ab plane": 1.91, "along a": 2.11, "along b": 2.11}, "birefringence_at_long_wavelengths": 0.162, "birefringence_at_589_nm": 0.206, "abbe_number": null, "onset_of_direct_absorption_at_1_per_μm_eV": 2.86, "onset_above_band_gap_eV": 0.61, "onset_of_direct_absorption_at_10_per_μm_eV": 3.33, "direct_absorption_at_589_nm_per_μm": 0, "efficiency_of_an_ideal_solar_cell_0.5_μm_thick_by_direct_absorption_percent": 4.6}, "structure": {"cell": {"a": 10.704, "b": 6.071, "c": 6.997, "beta": 121.76}, "sites": [["Rb", "2a", 0, 0, 0], ["Rb", "2a", 0.4309, 0, 0.2841], ["Co", "2a", 0.6219, 0, 0.8751], ["Co", "2a", 0.8046, 0, 0.4021], ["Pa", "2a", 0.2201, 0, 0.6515], ["O", "2a", 0.4536, 0, 0.8785], ["O", "2a", 0.9743, 0, 0.4142], ["O", "4b", 0.2125, 0.2463, 0.8559], ["O", "4b", 0.2276, 0.248, 0.4192]], "relaxed_in": "r²SCAN+U (U = 2.3 eV on Co)", "starting_structure": "a calculated one from the Alexandria database"}, "ground_state": {"method": "r²SCAN+U", "program": "dft", "energy_above_hull_meV_per_atom": 110, "magnetic_order": "ferrimagnetic"}, "notes_on_the_results": {"notes": ["Every transition is moved up by 1.03 eV, which makes the least direct gap 2.84 eV, as in HSE06. The band gap in HSE06 is 2.25 eV, and without a phonon or the flip of a spin nothing is absorbed between the two.", "The transition across r²SCAN+U's least direct gap, at a point near k = (1, 0.39, −0.44), is weak: its Kane energy 2|p|²/m is 0.02 eV, as a mean over polarisations. No transition at that point up to 3.0 eV higher has a mean Kane energy of 1 eV.", "The polarisations' onsets lie close together: their spread, from where one reaches 1 per μm to where all do, is 0.05 eV.", "Up to 10 eV, the mean ε₂, smoothed by 0.1 eV, has 5 peaks, of which the lowest in energy and the most prominent are 1.4 at 3.4 eV, 3.3 at 5.1 eV, 2.9 at 5.8 eV and 2.9 at 8.5 eV.", "The mean index rises by 0.0943 from 656 to 486 nm, for an Abbe number of 11.1, which doesn't count, since with the flip of a spin the crystal could absorb some of that light across its band gap.", "Sunlight (AM1.5G) offers 9.8 mA/cm² above the band gap of 2.25 eV, of which a film 500 nm thick on a mirror, with no reflection at its front, absorbs 2.6 by direct transitions. With only the radiative loss of a perfect absorber with that gap, a film's efficiency would be 4.6%.", "The remaining notes are on the crystal's structure and ground state.", "The crystal's relaxation began in space group C2/m with 11 atoms in the primitive cell, and didn't keep that symmetry."]}, "run_times": {"this_property": ["HSE06 single point with band energies (11 atoms, 36 k-points, bands at 7 k-points, spin-polarised): 3.2 min on 16 vCPUs (Intel Xeon).", "r²SCAN+U single point with independent-particle optics, 2 runs (11 atoms, 6×6×6 k-mesh, spin-polarised): 49 s (1 k-point for the optics, 40 empty bands) and 3.8 min (61 empty bands, k·p interpolation between the k-points) on 16 vCPUs (AMD EPYC).", "Together these used 2.1 vCPU-hours."]}}